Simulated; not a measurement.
{"series": "Loss of X from ZnCpX as a radical, in the gas", "what_changes": "the ligand X", "about": "These values are gathered from the members' own records, and the series may have further members that aren't given here. A pair of members is compared in the methods that have both. The methods disagree on it if two put it in opposite orders, each by more than any stated margin, and it's otherwise too close to tell if one is within that margin. Signs are counted likewise. A percentage is null where the mean size is within the margin. Agreement between methods doesn't show that they're right.", "quantities": [{"quantity": "the reaction's enthalpy at 298 K, in kJ/mol", "methods_and_checks": ["Single points, in Gaussian bases, on PBE0-D3(BJ) structures, with shared vibrational and spin–orbit terms. CCSD(T) is in a triple-zeta basis, with MP2's correction to quadruple zeta. A member may never have been made. The check that follows covers only the members that are marked as within it. On 36 measured main-group bond enthalpies (nearly all to H, halogens or alkyls, and none of them to Ga or In), ωB97M-V is off by a mean of 10 kJ/mol (3.1%), and passes the marks that were set beforehand."], "members": [{"member": "ZnCp2 (X = Cp)", "ωB97M-V": 247.3, "PBE0-D3(BJ)": 241.8, "r²SCAN-D4": 234.9, "ωB97M(2)": 253.9, "CCSD(T)": 264.4}, {"member": "ZnCpMe (X = Me)", "note": "Bonds like this one missed the check: ωB97M-V puts the first bonds of ZnEt2, CdMe2 and HgMe2 15 to 26% over their measured values, and CCSD(T) is high too.", "ωB97M-V": 304.9, "PBE0-D3(BJ)": 292.8, "r²SCAN-D4": 281.9, "ωB97M(2)": 305.5, "CCSD(T)": 309.4}, {"member": "ZnCpCl (X = Cl)", "note": "It's within the check.", "ωB97M-V": 428.0, "PBE0-D3(BJ)": 420.7, "r²SCAN-D4": 421.7, "ωB97M(2)": 423.2, "CCSD(T)": 428.3}], "agreement": {"margin": 4.0, "all methods": {"on_each_member's_sign": {"agree": 3, "disagree": 0}, "on_each_pair's_order": {"agree": 3, "disagree": 0}}, "PBE0-D3(BJ) against ωB97M-V": {"on_each_member's_sign": {"agree": 3, "disagree": 0}, "on_each_pair's_order": {"agree": 3, "disagree": 0}, "mean_difference": -8.3, "mean_absolute_difference_as_percent_of_the_mean_size": 2.5, "mean_absolute_difference_in_changes_between_members_as_percent_of_their_mean_size": 3.7}, "r²SCAN-D4 against ωB97M-V": {"on_each_member's_sign": {"agree": 3, "disagree": 0}, "on_each_pair's_order": {"agree": 3, "disagree": 0}, "mean_difference": -13.9, "mean_absolute_difference_as_percent_of_the_mean_size": 4.3, "mean_absolute_difference_in_changes_between_members_as_percent_of_their_mean_size": 9.2}, "ωB97M(2) against ωB97M-V": {"on_each_member's_sign": {"agree": 3, "disagree": 0}, "on_each_pair's_order": {"agree": 3, "disagree": 0}, "mean_difference": 0.8, "mean_absolute_difference_as_percent_of_the_mean_size": 1.2, "mean_absolute_difference_in_changes_between_members_as_percent_of_their_mean_size": 6.3}, "CCSD(T) against ωB97M-V": {"on_each_member's_sign": {"agree": 3, "disagree": 0}, "on_each_pair's_order": {"agree": 3, "disagree": 0}, "mean_difference": 7.3, "mean_absolute_difference_as_percent_of_the_mean_size": 2.2, "mean_absolute_difference_in_changes_between_members_as_percent_of_their_mean_size": 9.3}}}, {"quantity": "the length of the bond that breaks, in Å", "methods_and_checks": ["Relaxed in PBE0-D3(BJ), in the DFT code. On 33 measured gas-phase bond lengths, PBE0-D3(BJ) is off by a mean of 0.009 Å (0.5%), and passes the marks that were set beforehand."], "members": [{"member": "ZnCpMe (X = Me)", "PBE0-D3(BJ)": 1.927}, {"member": "ZnCpCl (X = Cl)", "PBE0-D3(BJ)": 2.098}]}]}